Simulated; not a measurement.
{"formula": "K2Cr2SnS6", "space_group": "C2/m", "property": "magnetocrystalline anisotropy and orbital moments", "method": {"name": "r²SCAN with spin–orbit coupling, in the projected form, by second variation", "program": "dft", "known_error": "On insulators with first-row d³ or high-spin d⁵ ions in our tests, it missed the measured anisotropy by up to 0.35 meV per magnetic atom. On eight of those in the DFT code, second variation missed by up to 0.13 meV, which was half of that crystal's measured value, and gave the wrong sign for one with a tiny anisotropy. r²SCAN has no unique form for spins that can tilt. On 60 random magnets with small cells, in the DFT code but with older PAW data and coarser k-meshes, the spin–orbit part in its multicollinear form, which we trust less, differed from the projected form's by a median of 21%, and had the other sign for 6. In the projected form, second variation came within 10% of self-consistent runs for 56 of the 58 of those that had both."}, "notes": ["The anisotropy is for 0 K, and includes the dipolar energy. We haven't tested the orbital moments against measurements.", "An element's sites are numbered as they come in the structure.", "The remaining notes are on the crystal's structure and ground state.", "r²SCAN can choose the wrong magnetic order, or give one to a crystal that really has none."], "caution": "Some of these results are doubtful; see the notes after them.", "structure": {"cell": {"a": 6.255, "b": 10.884, "c": 7.7, "beta": 105.17}, "sites": [["K", "4g", 0, 0.1641, 0], ["Cr", "4h", 0, 0.3329, 0.5], ["Sn", "2c", 0, 0, 0.5], ["S", "4i", 0.289, 0, 0.3185], ["S", "8j", 0.2321, 0.1742, 0.6794]], "relaxed_in": "r²SCAN", "starting_structure": "a calculated one from the Alexandria database"}, "values": {"anisotropy_constant_MJ_per_m3": 0.027, "anisotropy_energy_meV_per_magnetic_atom": 0.022, "easy_axis": "[1 0 0.08]", "hard_axis": "b", "direction_is_clear_of_the_known_error": false, "orbital_moments_μB": {"spins along [1 0 0.08]": {"Cr": -0.017}, "spins along [0.21 0 1]": {"Cr": -0.017}}}, "ground_state": {"method": "r²SCAN", "program": "dft", "energy_above_hull_meV_per_atom": 0, "magnetic_order": "antiferromagnetic"}, "notes_on_the_results": {"notes": ["In the calculated order, spins are parallel out to 3.61 Å, and opposed in all of the Cr–Cr pairs at 3.64 Å. The real crystal's pattern can be another.", "Spin–orbit coupling is added to the collinear state by second variation. In r²SCAN the spin moments within atomic spheres are Cr ±2.76, S2 ±0.06 μB. Without spin–orbit coupling, and on a rough k-mesh, the gap is about 2.1 eV.", "The easiest direction comes out as [1 0 0.08]. Spins along [0.21 0 1] cost 0.0216 meV per magnetic atom more, and along b, the hardest, 0.0324. The barrier between the first two is K = 0.0274 MJ/m³. K is less than semilocal functionals usually miss by in an insulator, so which direction is easier isn't settled.", "In meV per magnetic atom, the energy along [0.21 0 1] less that along [1 0 0.08] is made of −0.0029 from spin–orbit coupling in second variation and +0.0245 from the dipolar fields between the atoms (without a sample's shape). Half the change in each element's spin–orbit energy is K +0.0004, Cr −0.0010, Sn −0.0003, S −0.0022. That splits what two elements cause together equally between them, and would add up to the first part if second order were exact.", "Orbital moments are means over a site's atoms, projected on orthogonalised (Löwdin) atomic orbitals, in second variation, and positive where parallel to the atom's spin.", "The dipolar part is summed over the spin density of the run without spin–orbit coupling. It leaves out each atom's field on itself, taking an atom to be all the points that lie nearest to it. With touching spheres as the atoms, it would be +0.0235 meV per magnetic atom, in place of +0.0245.", "In its projected form, r²SCAN sees the spin density only along the direction that is being tested, so a tilt of the spins away from that direction has no exchange field.", "The finest k-mesh has 240 points, with a smearing of 0.05 eV. The directions are compared by their free energies at that smearing. The PAW data and the cutoff, of 528 eV, are the defaults of the DFT code.", "The remaining notes are on the crystal's structure and ground state.", "Without a U, the gap in r²SCAN of a compound with moments on an open d shell can be several times too narrow."]}, "run_times": {"this_property": ["r²SCAN single point (22 atoms, 30 k-points, spin-polarised): 22 s on 8 vCPUs (Intel Xeon).", "NumPy and SciPy, dipolar sum over the spin density: 12 s on 8 vCPUs (Intel Xeon).", "r²SCAN single point with force-theorem magnetic anisotropy, continued from the converged state, 2 runs (22 atoms, 30 k-points, spin-polarised): 2.3 min and 6.4 min (240-point k-mesh for the non-self-consistent bands) on 8 vCPUs (Intel Xeon).", "Together these used 74 vCPU-minutes."]}}